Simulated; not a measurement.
{"formula": "Hf3MoFe8", "space_group": "R3m", "property": "Bader charges", "method": {"name": "r²SCAN, with Bader's analysis of the density", "program": "our DFT code", "known_error": "In our tests on over 100 crystals, our DFT code's and VASP's mean charges of an element differed by 0.01 e in the median, and by about 0.3 e at most, in perchlorates, where our DFT code's match a calculation with all the electrons."}, "notes": ["Sites are numbered by element in the order of the structure's list, and are given only where an element's atoms differ by 0.05 e or more.", "A Bader charge is not an oxidation state: in a salt it's usually smaller, and in an alloy it also counts how the atoms share the space.", "Our own script averages the atoms' charges, and gives any maximum of the density on a bond between two like atoms of a non-metal or metalloid to those atoms.", "Electrons between the atoms, as in an electride, count as an atom's unless the density has a maximum there.", "The values leave out spin–orbit coupling.", "The remaining notes are on the crystal's structure and ground state.", "r²SCAN puts the magnetic metals Cr, Fe and Co too low in energy beside many of their compounds, so one that has been made can seem unstable, most of all where that element is among its competing phases.", "r²SCAN can give a metal moments that are too large, or that the real one lacks, and can choose the wrong order."], "structure": {"cell": {"a": 4.93, "c": 24.152}, "sites": [["Hf", "3a", 0, 0, 0], ["Hf", "3a", 0, 0, 0.1276], ["Hf", "3a", 0, 0, 0.5066], ["Mo", "3a", 0, 0, 0.6287], ["Fe", "3a", 0, 0, 0.3152], ["Fe", "3a", 0, 0, 0.8158], ["Fe", "9b", 0.167, 0.833, 0.3984], ["Fe", "9b", 0.1673, 0.8327, 0.8992]], "relaxed_in": "r²SCAN", "starting_structure": "a calculated one from the Alexandria database"}, "values": {"mean_charges_e": {"Hf": 1.38, "Mo": -0.05, "Fe": -0.51}, "charges_of_unlike_sites_e": {"Hf1": 1.45, "Hf2": 1.31, "Hf3": 1.37, "Fe1": -0.35, "Fe2": -0.65, "Fe3": -0.54, "Fe4": -0.48}, "mean_basin_volumes_Å3": {"Hf": 13.9, "Mo": 17.8, "Fe": 13.7}}, "ground_state": {"method": "r²SCAN", "program": "our DFT code", "energy_above_hull_meV_per_atom": 57, "magnetic_order": "ferrimagnetic"}, "run_times": {"this_property": ["Our DFT code, r²SCAN single point with Bader charges (12 atoms, 512 k-points, spin-polarised): 1.9 min on 16 vCPUs (Intel Xeon)."]}}